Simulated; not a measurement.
{"formula": "SrRhPt2Ga4", "space_group": "R-3m", "property": "orbital make-up of the electronic states", "method": {"name": "r²SCAN, with Löwdin's projections of the states", "program": "our DFT code", "known_error": "In our tests on 61 crystals, our DFT code and VASP agreed within 0.05 eV on a centre and 1 point on a share nine times in ten, but another choice of orbitals often changes a share by 10 to 60% of itself, and typically moves a centre by 0.1 eV, or by 0.3 for an early metal's d and 0.7 for a metal's p."}, "notes": ["Our DFT code projects the states on free atoms' orbitals, made orthogonal by Löwdin's method, and our own script averages over energy, so counts and shares are approximate.", "A shell's centre is the mean energy of the middle 80% of its filled states, over all its element's atoms, and its marks are the means around their 10% and 90% points. Its count includes its share of the bonds, so a formally empty shell has one too.", "Energies are from the Fermi level, and states are counted down to −12 eV, or −17 for Ga 4s and Ga 4p. A shell may have gaps between its marks, so its centre is a mean and needn't be a level. Weight in a distant band can pull a mark far out, and the centre too.", "Densities of states are of both spins, and are converged to about 5%, except beside narrow peaks and in dips. Those at the Fermi level are averaged over about 0.1 eV, so beside a steep edge they take in its tail.", "The rest of the states lies in shells that aren't named, such as most elements' outer s, or in no orbital, as between the atoms. Most metals' empty p shells aren't projected on, so their neighbours' counts and shares take in part of that weight.", "The empty d shell of Sr is projected on for the shares, and not for the counts.", "The d shell of Sr is wide enough to take in part of the neighbours' states, so its weight at the Fermi level can be too high.", "These states are calculated without spin–orbit coupling, which would split Pt 5d."], "values": {"filled_shells": {"Rh 4d": {"electrons_per_atom": 8.4, "centre_eV": -2.76, "lower_mark_eV": -5.7, "upper_mark_eV": -1.1}, "Pt 5d": {"electrons_per_atom": 9.0, "centre_eV": -3.83, "lower_mark_eV": -5.9, "upper_mark_eV": -1.9}, "Ga 4s": {"electrons_per_atom": 1.2, "centre_eV": -6.81, "lower_mark_eV": -9.8, "upper_mark_eV": -1.8}, "Ga 4p": {"electrons_per_atom": 2.2, "centre_eV": -3.68, "lower_mark_eV": -8.2, "upper_mark_eV": -0.6}}, "states_at_the_fermi_level_per_eV_per_atom": 0.48, "mean_states_per_eV_per_atom_in_ranges_from_the_fermi_level": {"−1.5 to 0 eV": 0.43, "−0.3 to 0 eV": 0.5, "0 to 0.3 eV": 0.33, "0 to 1.5 eV": 0.35}, "shares_at_the_fermi_level_percent": {"Ga 4p": 36, "Pt 5d": 20, "Rh 4d": 19, "Sr 4d": 10, "Ga 4s": 8, "the rest": 7}, "states_at_the_fermi_level_per_eV_per_atom_of_its_element": {"Sr 4d": 0.38, "Rh 4d": 0.72, "Pt 5d": 0.38, "Ga 4s": 0.081, "Ga 4p": 0.34}}, "structure": {"cell": {"a": 4.247, "c": 28.158}, "sites": [["Sr", "3a", 0, 0, 0], ["Rh", "3b", 0, 0, 0.5], ["Pt", "6c", 0, 0, 0.2291], ["Ga", "6c", 0, 0, 0.1341], ["Ga", "6c", 0, 0, 0.4065]], "relaxed_in": "r²SCAN", "starting_structure": "a calculated one from the Alexandria database"}, "ground_state": {"method": "r²SCAN", "program": "our DFT code", "energy_above_hull_meV_per_atom": 100, "magnetic_order": "none"}, "notes_on_the_results": {"notes": ["Within 1.5 eV of the Fermi level the density of states, per eV and atom and averaged over about 0.1 eV, is highest (0.55) at −1.30 eV. Within 1.5 eV of the Fermi level it is lowest (0.24) at −0.85 eV."]}, "run_times": {"this_property": ["Our DFT code, r²SCAN single point with density of states, 2 runs (8 atoms, 10×10×10 k-mesh, 18×18×18 k-mesh for the density of states): 55 to 79 s each on 16 vCPUs (Intel Xeon).", "Of these, the runs added for the analysis of the shells (methods run: r²SCAN) used 15 vCPU-minutes.", "Of these, the runs added for the analysis of the Fermi level (methods run: r²SCAN) used 21 vCPU-minutes.", "A calculation may also rest on runs that weren't added for it."]}}